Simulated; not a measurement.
{"formula": "CaNpZrO6", "space_group": "P-31c", "property": "relaxed structure and formation energy", "method": {"name": "r²SCAN+U (U = 1 eV on Np)", "program": "dft", "known_error": "On 18 oxides and halides of Np and Pu in our tests, each left out of the fit of its elements' energies, it missed measured formation enthalpies by 0.04 eV per atom on average, but, partly against estimated enthalpies, it put some halides 0.05 to 0.27 too low."}, "notes": ["A learned potential took the relaxation's first steps, and DFT finished it. No distortion of lower symmetry was looked for, except any that an order of spins or orbitals brings, so the crystal may be unstable against one.", "The values with spin–orbit coupling rest on a further run, with no atom moved and the spins started along c. All the others leave it out.", "The hull is built from a list of measured and predicted phases of these elements, in the same method. Most of those were relaxed by a learned potential and then loosely by DFT, which in a few left the potential's cell as it was.", "The energies of the metals with a U, and of O₂, F₂ and Cl₂, each have a shift that is fitted to measured formation enthalpies.", "Our list of phases has no other structure of this formula, so none was compared.", "The moments on neptunium are the spins alone, without the orbital moment, which opposes the spin and is usually as large or larger. The real moments on neptunium, and their order, may be quite different, or they may vanish.", "Neptunium has no stable isotope, so this crystal is radioactive.", "The formation energy isn't corrected for spin–orbit coupling.", "In our tests on NpO₂ and PuO₂, the gap in r²SCAN+U was 0.9 to 1.4 eV too narrow (against the measured gaps in McCleskey et al., J. Appl. Phys. 113, 013515, 2013).", "With spin–orbit coupling a gap in r²SCAN+U is usually too narrow, so it needn't be nearer the real one than the gap without.", "r²SCAN+U can choose the wrong magnetic order, or give one to a crystal that really has none."], "caution": "Some of these results are doubtful; see the notes after them.", "structure": {"cell": {"a": 5.597, "c": 9.615}, "sites": [["Ca", "2b", 0, 0, 0], ["Np", "2c", "1/3", "2/3", 0.25], ["Zr", "2d", "2/3", "1/3", 0.25], ["O", "12i", 0.0053, 0.3639, 0.1392]], "relaxed_in": "r²SCAN+U (U = 1 eV on Np)", "before_relaxation": {"source": "a calculated one from the Alexandria database", "space_group": "P-31c", "cell": {"a": 5.636, "c": 9.792}, "sites": [["Ca", "2b", 0, 0, 0], ["Np", "2c", "1/3", "2/3", 0.25], ["Zr", "2d", "2/3", "1/3", 0.25], ["O", "12i", 0.0069, 0.3647, 0.1398]]}}, "values": {"formation_energy_eV_per_atom": -3.32, "energy_above_hull_meV_per_atom": 88, "band_gap_eV": 2.71, "gap_is_direct": false, "least_direct_gap_eV": 2.76, "density_g_per_cm3": 5.91, "volume_Å3_per_atom": 14.49, "magnetic_order": "ferromagnetic", "kind_of_order_is_decided_in_this_method": false, "net_moment_μB_per_formula_unit": 1.0, "band_gap_with_spin_orbit_eV": 2.48, "dimensions_of_bonding": 3, "is_polar": false, "nearest_neighbours_Å": {"Np–O": 2.07, "Zr–O": 2.11, "Ca–O": 2.42}, "neighbours": {"Ca": "6 O at 2.42 Å [CaO₆ octahedron]", "Np": "6 O at 2.07 Å [NpO₆ octahedron, angles 79 to 96°]", "Zr": "6 O at 2.11 Å [ZrO₆ octahedron, angles 78 to 97°]", "O": "1 Np at 2.07 Å, 1 Zr at 2.11 Å and 1 Ca at 2.42 Å"}, "shortest_distances_of_other_pairs_Å": {"Np–Zr": 3.23}, "lowest_mixture_of_other_formulas": [{"formula": "CaNpO4", "space_group": "P2_1/c", "share_of_atoms": 0.667, "formation_energy_eV_per_atom": -3.193, "structure_is_from": "Alexandria"}, {"formula": "ZrO2", "space_group": "P2_1/c", "share_of_atoms": 0.333, "formation_energy_eV_per_atom": -3.841, "structure_is_from": "the Materials Project"}], "energy_above_that_mixture_meV_per_atom": 88}, "notes_on_the_results": {"notes": ["The lowest orders that were compared lie within 1 meV per magnetic atom of each other, so in this method the crystal would order only below about 10 K, if at all, unless other pairs of spins couple more strongly.", "Through its 6 O, Ca shares corners with 6 Np and 6 Zr. Through its 6 O, Np shares edges with 3 Zr, and corners with 6 Ca. Through its 6 O, Zr shares edges with 3 Np, and corners with 6 Ca.", "The formation energy is relative to fcc Ca, Np's fitted energy, ω-Zr (not its usual form) and O₂'s fitted energy.", "The magnetic order is undecided, since the lowest states are too close to rank with confidence.", "The gap depends on the order: in r²SCAN+U and on the same k-points, another state, with opposed spins and no net moment, has a gap that is 0.11 eV wider.", "Occupations of the f shells' natural orbitals, out of 1 for each spin, with U = 1 eV on Np: Np, majority 1.00, 0.38, 0.35 × 2, 0.13 × 3 and minority 0.29, 0.25 × 2, 0.13, 0.12 × 2, 0.01. These 5f orbitals are found without spin–orbit coupling, which would mix them, so the real states are combinations of them.", "The electrons with a U may settle in several states, and this is the lowest that a search found in this cell.", "The band gap is indirect, from Γ to a point near k = (0.29, 0, 0). Both edges of the gap belong to the majority spin. The least direct gap within one spin lies at a point near k = (0.22, 0, 0). Here k is in the reciprocal axes of the conventional cell."]}, "run_times": {"relaxation_and_ground_state": ["The learned potential PET-OMat, first guess at the structure, which DFT may not use (18 atoms): 10 s on 4 vCPUs (AMD EPYC).", "r²SCAN+U single point, 7 runs: from 10 s (18 atoms, 32 k-points, light settings) to 48 s (18 atoms, 48 k-points, spin-polarised) on 4 vCPUs (Intel Xeon), summing to 3.2 min.", "r²SCAN+U single point, 6 runs (spin-polarised): from 21 s (36 atoms, 16 k-points, light settings) to 31 s (18 atoms, 196 k-points) on 16 vCPUs (Intel Xeon), summing to 2.5 min.", "r²SCAN+U search for the lowest filling of the orbitals, 2 runs (18 atoms, 12 k-points, spin-polarised, light settings): 11 s to 3.4 min each on 4 vCPUs (Intel Xeon).", "r²SCAN+U relaxation (18 atoms, 48 k-points, spin-polarised, 5 steps): 30 s on 16 vCPUs (Intel Xeon).", "r²SCAN+U single point with band energies, 2 runs (18 atoms, 196 k-points, spin-polarised): 17 s (bands at 22 k-points) and 28 s (bands at 53 k-points) on 16 vCPUs (Intel Xeon).", "r²SCAN+U single point with band energies (18 atoms, 32 k-points, bands at 16 k-points, spin-polarised): 48 s on 4 vCPUs (Intel Xeon).", "r²SCAN+U+SOC single point with band energies, 2 runs (18 atoms, 32 k-points): 85 s (bands at 16 k-points) and 4.3 min (with a search for the band edges over many further k-points) on 16 vCPUs (Intel Xeon).", "Together these used 3.0 vCPU-hours."]}}